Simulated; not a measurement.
{"material": "amorphous SiO₂/largely crystalline HfO₂ with an oxide layer of 75% Sn and 25% Tc", "family": "dipole layers between amorphous silica and largely crystalline hafnia", "design": {"dopant": "Tc", "codopant": "Sn", "share": 75}, "added_cations_1e14_per_cm2": {"Sn": 5.44, "Tc": 1.81}, "method": "Learned potentials made this structure. NEP89 quenched the two films, and PET-MAD relaxed them, and then, with every mass set to 25 u, melted the middle of the stack at 5000 K, held it at 3200 K for 4.5 ps, cooled it to 1400 K in 9 ps and then to 100 K, and relaxed it. r²SCAN at 500 eV (PAW, Γ point, dipole correction) then relaxed it for up to 12 steps, towards 0.12 eV/Å. Atoms tagged 0 stayed where the potentials put them, and those tagged 2 moved as one body. The undoped stacks' and crystalline oxides' values were calculated beforehand in the DFT code, with the same PAW files. A threshold shift is the vacuum step of a blank, which is the same stack with a layer of HfO₂, less this stack's. In trials with Tc alone, no chain of bonds joined the silica to the hafnia in 8 of 11 cells. The shift of such a cell is that of two separate faces with the oxide between them, and not of a bonded gate stack.", "check_against_measurements": "This method missed its check: for six elements, differences between mean shifts were 0.32 V off, where 0.25 was allowed and predicting no change gives 0.44. That supports a large change's direction, and not its size. The other quantities are unchecked. No measured shift was compared for Sn. No measured shift was compared for Tc.", "limits": "There is no silicon channel, gate metal or fixed charge, and the layer was put at the interface by hand. The potentials have no explicit long-range electrostatics. PET-MAD's energies favour large dipoles more than r²SCAN's do, so it probably exaggerates differences between layers. The slab's free faces can set its gap. The melt's height is fixed by an assumed volume for each oxide, which the added thickness mostly repeats.", "note": "This is one small glass. Its step scatters from glass to glass by 0.6 to 1.2 V, depending on the layer, so only the mean of many is a prediction. A state's shares are as the DFT code divides it among the atoms, and another division would give other shares.", "zero_of_the_shifts": "The blank only adds HfO₂ to HfO₂, which should shift nothing, yet its vacuum step lies 0.26 ± 0.05 V from that of the stack with no layer, for an unknown cause. So the zero of these shifts is unsure by about that much, and those from the blank were mostly more negative than the measured ones.", "threshold_shift_of_all_cells_V": {"mean": 0.016, "standard_error": 0.079, "cells": 110, "mean_from_the_stack_with_no_layer": 0.303}, "r2SCAN": {"vacuum_step_hafnia_less_silica_eV": -2.191, "slab_gap_eV": 1.572, "highest_filled_state_shares": {"Si": 0.03, "O": 0.96, "Hf": 0.0, "Tc": 0.0, "Sn": 0.01}, "lowest_empty_state_shares": {"Si": 0.0, "O": 0.48, "Hf": 0.01, "Tc": 0.48, "Sn": 0.03}, "threshold_shift_V": 0.497, "largest_force_left_eV_per_angstrom": 0.109, "dopants": {"Sn": {"effective_coordination_number": 5.11, "oxygen_bond_angstrom": 2.031, "share_of_its_oxygens_on_Si": 0.31, "share_of_its_oxygens_on_Hf": 0.83}, "Tc": {"effective_coordination_number": 4.06, "oxygen_bond_angstrom": 1.734, "share_of_its_oxygens_on_Si": 0.0, "share_of_its_oxygens_on_Hf": 0.56}}, "Si_O_Si_bridges": 43, "oxygens_on_one_Si": 10, "O_O_bonds": 0}, "structure_from_the_learned_potentials": {"cell_angstrom": [10.5, 10.5, 30.0], "elements": "Si O O O O O Si O O O O O Si Si O Si O O O Si O O O Si O Si Si Si O O Si Si O Si Si Si O O O Si Si O Si O O Si O O O O O Si O Si O O O O Si O Si O Si O O O O O O O O O O O O O O O Hf Hf O O O O O Hf Hf Hf Hf O O O O O O O Hf O Hf Hf O Hf O Hf Hf O O O O O Hf O O O O O O Hf O O O Hf O O Hf Hf O Hf O O Hf O Hf Hf O Hf O O O O O O Hf Hf Tc O Sn Sn O O Sn O O O O O O Sn O O O Sn Tc O O O O O Sn O O", "tags": "110111110011111110000100100001110110001000001000001010101010001011100111111222121221212111212211212222212221112112122112121111122212212211122211111111111111111111111111111", "positions_angstrom": [[9.527, 1.393, 11.808], [2.521, 5.798, 10.702], [5.498, 1.942, 7.799], [5.756, 4.238, 18.161], [8.668, 2.714, 12.279], [5.253, 7.592, 11.722], [2.519, 6.812, 9.446], [1.938, 10.051, 14.557], [8.62, 5.064, 6.699], [3.021, 6.167, 8.005], [1.162, 5.045, 12.955], [7.819, 5.125, 11.249], [4.888, 8.516, 10.461], [7.945, 4.182, 12.559], [4.27, 3.491, 14.635], [3.689, 2.724, 13.363], [4.445, 8.707, 14.034], [2.45, 4.68, 5.796], [6.457, 4.384, 8.028], [3.416, 8.642, 6.26], [3.221, 0.674, 7.439], [8.432, 6.105, 9.053], [1.993, 8.897, 7.056], [6.089, 3.212, 6.977], [0.439, 9.216, 17.14], [8.752, 9.887, 7.321], [2.376, 6.126, 6.491], [6.188, 8.374, 7.811], [5.011, 3.895, 5.973], [3.742, 1.604, 9.911], [2.584, 5.224, 12.235], [3.885, 0.784, 11.316], [9.232, 0.253, 6.022], [8.602, 6.41, 10.622], [1.688, 0.64, 13.306], [0.744, 7.982, 7.583], [3.233, 3.182, 7.792], [9.786, 8.64, 7.494], [1.087, 7.514, 9.102], [7.53, 5.58, 7.815], [8.826, 3.444, 6.6], [0.48, 1.343, 7.639], [0.002, 1.269, 6.08], [3.533, 9.895, 5.23], [3.522, 8.027, 9.795], [3.462, 3.5, 6.192], [7.404, 2.807, 6.129], [4.726, 8.61, 7.193], [8.807, 0.345, 8.641], [3.287, 2.171, 5.286], [6.962, 7.283, 16.752], [3.953, 1.818, 8.341], [9.019, 8.081, 13.462], [2.821, 0.724, 5.833], [3.243, 3.74, 12.171], [9.991, 2.781, 5.673], [1.525, 7.753, 13.385], [9.069, 2.975, 8.142], [5.682, 8.163, 13.178], [6.768, 6.92, 7.393], [9.789, 1.638, 8.7], [0.836, 6.633, 6.653], [8.242, 8.962, 12.286], [7.237, 9.408, 7.147], [4.795, 10.027, 10.982], [10.118, 1.743, 10.301], [0.204, 1.101, 12.906], [3.229, 7.18, 5.579], [1.272, 0.677, 5.319], [10.112, 6.417, 11.154], [6.452, 3.977, 13.106], [6.082, 8.51, 9.389], [3.892, 0.071, 18.993], [8.827, 5.379, 21.194], [8.827, 1.75, 21.171], [10.043, 5.314, 24.721], [1.986, 5.32, 24.76], [7.554, 3.572, 22.952], [2.396, 1.589, 19.462], [0.838, 0.064, 24.341], [4.591, 1.004, 16.335], [10.08, 3.563, 22.764], [1.987, 8.813, 24.76], [5.703, 7.344, 18.818], [4.787, 5.326, 24.702], [10.139, 0.234, 20.671], [3.418, 8.818, 23.226], [9.707, 3.583, 20.596], [2.892, 7.701, 14.731], [8.26, 9.441, 16.724], [4.789, 1.825, 24.704], [9.372, 8.889, 21.079], [10.08, 7.066, 22.764], [4.828, 7.07, 22.743], [8.867, 7.297, 19.012], [7.351, 2.048, 16.904], [8.671, 5.321, 23.248], [3.822, 8.672, 20.769], [8.67, 1.822, 23.248], [0.838, 7.066, 24.343], [7.556, 7.073, 22.953], [6.078, 0.074, 24.336], [4.787, 8.823, 24.7], [5.328, 6.968, 20.77], [0.839, 3.565, 24.343], [2.3, 0.066, 22.942], [4.827, 3.569, 22.747], [0.828, 4.957, 17.921], [6.429, 8.728, 20.797], [3.619, 5.476, 21.047], [6.08, 3.572, 24.335], [8.768, 5.167, 13.636], [1.44, 10.167, 19.854], [7.227, 5.323, 24.765], [3.664, 1.73, 21.137], [2.302, 3.569, 22.945], [10.043, 8.822, 24.72], [5.275, 6.061, 17.31], [8.79, 3.648, 18.918], [1.989, 1.815, 24.76], [9.399, 0.441, 18.718], [6.08, 7.073, 24.332], [10.116, 6.693, 15.239], [6.633, 4.98, 15.803], [7.364, 8.371, 18.443], [8.051, 6.484, 15.169], [0.565, 3.782, 15.443], [3.419, 1.818, 23.228], [7.23, 1.825, 24.77], [7.552, 0.075, 22.954], [4.898, 3.627, 20.525], [7.227, 8.825, 24.766], [3.418, 5.321, 23.228], [5.23, 10.366, 20.552], [2.299, 7.068, 22.941], [8.67, 8.824, 23.246], [5.786, 1.923, 19.803], [1.86, 6.124, 15.81], [0.707, 2.117, 20.34], [4.826, 0.072, 22.747], [10.047, 1.815, 24.716], [10.078, 0.062, 22.761], [10.002, 6.944, 20.58], [5.808, 1.329, 17.816], [0.438, 5.226, 16.242], [8.056, 7.912, 11.05], [7.64, 3.917, 17.379], [2.672, 8.722, 18.969], [4.566, 1.639, 12.511], [2.976, 8.873, 16.881], [2.797, 0.303, 16.214], [0.672, 5.058, 20.558], [6.474, 10.198, 18.691], [3.478, 6.507, 18.357], [3.202, 3.557, 19.279], [6.406, 6.857, 13.899], [2.433, 1.903, 14.028], [5.24, 5.133, 14.178], [6.814, 9.294, 12.998], [8.777, 10.428, 11.8], [2.444, 0.279, 11.91], [2.265, 5.414, 19.483], [9.697, 10.361, 17.079], [1.834, 1.341, 17.539], [1.35, 7.349, 19.661], [4.333, 6.353, 15.625], [6.119, 5.173, 20.745], [8.994, 5.186, 16.576], [10.444, 6.604, 13.084], [10.003, 0.972, 15.869], [3.609, 6.068, 13.242]]}, "structure_after_r2SCAN": {"cell_angstrom": [10.5, 10.5, 30.0], "elements": "Si O O O O O Si O O O O O Si Si O Si O O O Si O O O Si O Si Si Si O O Si Si O Si Si Si O O O Si Si O Si O O Si O O O O O Si O Si O O O O Si O Si O Si O O O O O O O O O O O O O O O Hf Hf O O O O O Hf Hf Hf Hf O O O O O O O Hf O Hf Hf O Hf O Hf Hf O O O O O Hf O O O O O O Hf O O O Hf O O Hf Hf O Hf O O Hf O Hf Hf O Hf O O O O O O Hf Hf Tc O Sn Sn O O Sn O O O O O O Sn O O O Sn Tc O O O O O Sn O O", "tags": "110111110011111110000100100001110110001000001000001010101010001011100111111222121221212111212211212222212221112112122112121111122212212211122211111111111111111111111111111", "positions_angstrom": [[9.566, 1.374, 11.776], [2.602, 5.82, 10.694], [5.498, 1.942, 7.799], [5.919, 4.406, 18.091], [8.652, 2.652, 12.244], [5.271, 7.586, 11.686], [2.539, 6.832, 9.43], [1.993, 10.038, 14.428], [8.62, 5.064, 6.699], [3.021, 6.167, 8.005], [1.262, 5.034, 12.909], [7.838, 5.078, 11.202], [4.899, 8.524, 10.438], [7.963, 4.133, 12.508], [4.34, 3.489, 14.645], [3.786, 2.721, 13.358], [4.543, 8.704, 14.004], [2.45, 4.68, 5.796], [6.457, 4.384, 8.028], [3.416, 8.642, 6.26], [3.221, 0.674, 7.439], [8.466, 6.092, 9.026], [1.993, 8.897, 7.056], [6.089, 3.212, 6.977], [0.385, 9.813, 16.59], [8.752, 9.887, 7.321], [2.376, 6.126, 6.491], [6.188, 8.374, 7.811], [5.011, 3.895, 5.973], [3.798, 1.634, 9.917], [2.689, 5.221, 12.206], [3.95, 0.798, 11.294], [9.232, 0.253, 6.022], [8.633, 6.36, 10.588], [1.739, 0.66, 13.227], [0.744, 7.982, 7.583], [3.233, 3.182, 7.792], [9.786, 8.64, 7.494], [1.097, 7.521, 9.109], [7.53, 5.58, 7.815], [8.826, 3.444, 6.6], [0.48, 1.343, 7.639], [0.002, 1.269, 6.08], [3.533, 9.895, 5.23], [3.523, 8.063, 9.781], [3.462, 3.5, 6.192], [7.404, 2.807, 6.129], [4.726, 8.61, 7.193], [8.807, 0.345, 8.641], [3.287, 2.171, 5.286], [7.171, 7.428, 16.471], [3.953, 1.818, 8.341], [9.082, 8.024, 13.394], [2.821, 0.724, 5.833], [3.356, 3.742, 12.166], [9.991, 2.781, 5.673], [1.654, 7.785, 13.236], [9.069, 2.975, 8.142], [5.755, 8.146, 13.123], [6.768, 6.92, 7.393], [9.789, 1.638, 8.7], [0.836, 6.633, 6.653], [8.306, 8.929, 12.228], [7.237, 9.408, 7.147], [4.843, 10.028, 10.98], [10.156, 1.74, 10.29], [0.248, 1.138, 12.886], [3.229, 7.18, 5.579], [1.272, 0.677, 5.319], [10.154, 6.342, 11.091], [6.477, 3.969, 13.091], [6.105, 8.505, 9.39], [3.924, 0.209, 18.806], [8.87, 5.534, 20.949], [8.857, 1.894, 20.973], [10.055, 5.444, 24.526], [1.998, 5.45, 24.565], [7.566, 3.702, 22.757], [2.438, 1.775, 19.264], [0.85, 0.195, 24.146], [4.669, 0.874, 16.131], [10.092, 3.694, 22.568], [1.999, 8.944, 24.565], [6.304, 7.347, 18.776], [4.799, 5.456, 24.507], [10.126, 0.369, 20.466], [3.43, 8.949, 23.031], [9.783, 3.724, 20.418], [2.957, 7.75, 14.661], [8.203, 9.834, 16.309], [4.801, 1.955, 24.509], [9.359, 9.012, 20.847], [10.092, 7.196, 22.569], [4.84, 7.201, 22.548], [9.209, 7.497, 18.646], [7.366, 2.022, 16.827], [8.683, 5.452, 23.053], [3.75, 8.861, 20.629], [8.682, 1.952, 23.053], [0.85, 7.197, 24.148], [7.568, 7.204, 22.758], [6.09, 0.204, 24.14], [4.799, 8.953, 24.505], [5.251, 7.093, 20.515], [0.851, 3.696, 24.148], [2.312, 0.196, 22.747], [4.839, 3.699, 22.552], [1.026, 4.966, 17.788], [6.26, 8.868, 20.897], [3.614, 5.544, 20.924], [6.092, 3.703, 24.14], [8.84, 5.089, 13.55], [1.42, 10.337, 19.606], [7.239, 5.454, 24.57], [3.673, 1.878, 20.942], [2.314, 3.699, 22.75], [10.055, 8.952, 24.525], [5.552, 6.216, 17.263], [8.927, 3.692, 18.702], [2.001, 1.945, 24.565], [9.329, 0.492, 18.513], [6.092, 7.204, 24.137], [10.271, 6.686, 15.087], [6.761, 5.036, 15.733], [7.689, 8.522, 18.055], [8.217, 6.462, 14.962], [0.75, 3.783, 15.311], [3.431, 1.948, 23.033], [7.242, 1.955, 24.575], [7.564, 0.205, 22.759], [4.968, 3.74, 20.348], [7.239, 8.955, 24.571], [3.43, 5.451, 23.033], [5.236, 10.462, 20.465], [2.311, 7.199, 22.746], [8.682, 8.954, 23.051], [5.811, 2.001, 19.596], [1.995, 6.121, 15.66], [0.737, 2.243, 20.138], [4.838, 0.202, 22.552], [10.059, 1.946, 24.521], [10.09, 0.192, 22.566], [10.068, 7.066, 20.372], [5.808, 1.215, 17.685], [0.576, 5.212, 16.113], [8.114, 7.869, 11.012], [7.71, 3.895, 17.225], [2.687, 8.928, 18.844], [4.635, 1.616, 12.515], [2.89, 8.94, 16.784], [2.807, 0.385, 16.056], [0.738, 5.212, 20.37], [6.515, 10.131, 18.576], [3.915, 6.737, 18.593], [3.282, 3.717, 19.069], [6.482, 6.824, 13.798], [2.51, 1.892, 14.001], [5.293, 5.145, 14.183], [6.891, 9.271, 12.944], [8.881, 10.38, 11.773], [2.482, 0.326, 11.834], [2.376, 5.565, 19.325], [9.557, 10.839, 16.757], [1.949, 1.574, 17.322], [1.455, 7.449, 19.416], [4.438, 6.423, 15.655], [6.096, 5.314, 20.643], [9.154, 5.136, 16.403], [10.597, 6.622, 12.967], [9.809, 1.672, 15.777], [3.687, 6.062, 13.245]]}, "run_times": ["melt and quench of 2 cells with the learned potential PET-MAD, 64 runs (171 atoms): 4,347 to 7,940 s each on 4 vCPUs (AMD EPYC).", "r²SCAN relaxation, 126 runs (171 atoms): 133 to 1,594 s each on 16 vCPUs (AMD EPYC, Intel Xeon).", "HSE06 single point, 4 runs (171 atoms): 742 to 1,314 s each on 16 vCPUs (AMD EPYC)."]}